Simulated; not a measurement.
{"series": "H in the O vacancy → the vacancy + H on a nearby anion, in a cell of charge +1, at the vacancy that O73 leaves in a stack of amorphous Al₂O₃ on amorphous InGa₃Zn₂O₈, and in stacks made from the same glass, by the channel's share of In among In and Ga", "what_changes": "the channel's share of In among In and Ga, and with it the glass's own bonds and built-in field, as it rearranged when its cations were replaced. So a change between members is partly an accident of this small cell, and needn't have the sign of the mean over a film", "about": "These values are gathered from the members' own records, and the series may have further members that aren't given here. A pair of members is compared in the methods that have both. The methods disagree on it if two put it in opposite orders, each by more than any stated margin, and it's otherwise too close to tell if one is within that margin. Signs are counted likewise. A percentage is null where the mean size is within the margin. Agreement between methods doesn't show that they're right.", "quantities": [{"quantity": "the barrier from the start, in eV", "methods_and_checks": ["Plane-wave PAW DFT, with waves that fade out about a cutoff of 510 eV and end at 561, the one k-point (¼, ¼, ¼) and 0.01 eV of Gaussian smearing. A learned potential proposed each route, and r²SCAN and HSE06 each relaxed its ends and its elastic band, unless a member's note says otherwise. The other hybrids are single points on HSE06's path, and the other functionals on r²SCAN's. Each member has its own lowest route, so the partner atoms can differ, as well as what the series changes. A route has a start and an end. Each is this route's own local minimum, with the reactants or the products side by side, and their lowest form can lie well under it. Against 10 measured activation energies of H₂'s reaction with dangling bonds and of the H's loss, with zero-point terms, HSE06 was 0.35 eV off on average (16% of their size). That missed our marks, but beat predicting no change between like cases. The others' mean misses were: HISS 0.36 eV (17%), r²SCAN 0.39 eV (18%). At the Si and Ge of a channel, its barriers counted from H₂ in the gas were on average 0.33 eV too low (21%), and its energies to free an H atom 0.48 eV too high (18%). Some of the measured barriers count from H₂ dissolved in the oxide, which could move that first error by 0.1 eV (6%) either way. Those are all in Si, SiGe, SiC or SiO₂, and no other material's, passivant's or step's energy was checked."], "members": [{"member": "25%: a vacancy of O, with amorphous InGa₃Zn₂O₈", "note": "In HSE06 the path passes a well of at least 0.22 eV, so it is more than one step, and only one of its tops was climbed.", "HSE06": 2.64, "HISS": 2.88, "r²SCAN": 2.69}, {"member": "50%: a vacancy of O, with amorphous InGaZnO₄", "note": "In HSE06 and r²SCAN the program warned that an end may lie above its minimum, which would make the barrier from it too low. The two paths differ in whether O82–Al149 and O82–Al176 change, so some of the functionals' spread may come from that.", "HSE06": 2.69, "HISS": 2.93, "r²SCAN": 2.79}, {"member": "75%: a vacancy of O, with amorphous In₃GaZn₂O₈", "note": "In r²SCAN another route's end, with the products placed otherwise, lies 0.29 eV under this one's, so the barrier from there is that much higher.", "HSE06": 2.89, "HISS": 3.11, "r²SCAN": 3.02}], "agreement": {"margin": 0.05, "all methods": {"on_each_member's_sign": {"agree": 3, "disagree": 0}, "on_each_pair's_order": {"agree": 2, "disagree": 0, "too_close_to_tell": 1}}, "HISS against HSE06": {"on_each_member's_sign": {"agree": 3, "disagree": 0}, "on_each_pair's_order": {"agree": 2, "disagree": 0, "too_close_to_tell": 1}, "mean_difference": 0.233, "mean_absolute_difference_as_percent_of_the_mean_size": 8.5, "mean_absolute_difference_in_changes_between_members_as_percent_of_their_mean_size": 8.0}, "r²SCAN against HSE06": {"on_each_member's_sign": {"agree": 3, "disagree": 0}, "on_each_pair's_order": {"agree": 2, "disagree": 0, "too_close_to_tell": 1}, "mean_difference": 0.0933, "mean_absolute_difference_as_percent_of_the_mean_size": 3.4, "mean_absolute_difference_in_changes_between_members_as_percent_of_their_mean_size": 32.0}}}, {"quantity": "the reverse barrier, in eV", "methods_and_checks": ["Plane-wave PAW DFT, with waves that fade out about a cutoff of 510 eV and end at 561, the one k-point (¼, ¼, ¼) and 0.01 eV of Gaussian smearing. A learned potential proposed each route, and r²SCAN and HSE06 each relaxed its ends and its elastic band, unless a member's note says otherwise. The other hybrids are single points on HSE06's path, and the other functionals on r²SCAN's. Each member has its own lowest route, so the partner atoms can differ, as well as what the series changes. A route has a start and an end. Each is this route's own local minimum, with the reactants or the products side by side, and their lowest form can lie well under it. Against 10 measured activation energies of H₂'s reaction with dangling bonds and of the H's loss, with zero-point terms, HSE06 was 0.35 eV off on average (16% of their size). That missed our marks, but beat predicting no change between like cases. The others' mean misses were: HISS 0.36 eV (17%), r²SCAN 0.39 eV (18%). At the Si and Ge of a channel, its barriers counted from H₂ in the gas were on average 0.33 eV too low (21%), and its energies to free an H atom 0.48 eV too high (18%). Some of the measured barriers count from H₂ dissolved in the oxide, which could move that first error by 0.1 eV (6%) either way. Those are all in Si, SiGe, SiC or SiO₂, and no other material's, passivant's or step's energy was checked."], "members": [{"member": "25%: a vacancy of O, with amorphous InGa₃Zn₂O₈", "note": "In HSE06 the path passes a well of at least 0.22 eV, so it is more than one step, and only one of its tops was climbed.", "HSE06": 0.83, "HISS": 0.89, "r²SCAN": 0.66}, {"member": "50%: a vacancy of O, with amorphous InGaZnO₄", "note": "In HSE06 and r²SCAN the program warned that an end may lie above its minimum, which would make the barrier from it too low. The two paths differ in whether O82–Al149 and O82–Al176 change, so some of the functionals' spread may come from that.", "HSE06": 0.58, "HISS": 0.63, "r²SCAN": 0.49}, {"member": "75%: a vacancy of O, with amorphous In₃GaZn₂O₈", "note": "In r²SCAN another route's end, with the products placed otherwise, lies 0.29 eV under this one's, so the barrier from there is that much higher.", "HSE06": 0.53, "HISS": 0.53, "r²SCAN": 0.46}], "agreement": {"margin": 0.05, "all methods": {"on_each_member's_sign": {"agree": 3, "disagree": 0}, "on_each_pair's_order": {"agree": 2, "disagree": 0, "too_close_to_tell": 1}}, "HISS against HSE06": {"on_each_member's_sign": {"agree": 3, "disagree": 0}, "on_each_pair's_order": {"agree": 2, "disagree": 0, "too_close_to_tell": 1}, "mean_difference": 0.0367, "mean_absolute_difference_as_percent_of_the_mean_size": 5.7, "mean_absolute_difference_in_changes_between_members_as_percent_of_their_mean_size": 20.0}, "r²SCAN against HSE06": {"on_each_member's_sign": {"agree": 3, "disagree": 0}, "on_each_pair's_order": {"agree": 2, "disagree": 0, "too_close_to_tell": 1}, "mean_difference": -0.11, "mean_absolute_difference_as_percent_of_the_mean_size": 17.0, "mean_absolute_difference_in_changes_between_members_as_percent_of_their_mean_size": 33.3}}}, {"quantity": "the reaction energy, in eV", "methods_and_checks": ["Plane-wave PAW DFT, with waves that fade out about a cutoff of 510 eV and end at 561, the one k-point (¼, ¼, ¼) and 0.01 eV of Gaussian smearing. A learned potential proposed each route, and r²SCAN and HSE06 each relaxed its ends and its elastic band, unless a member's note says otherwise. The other hybrids are single points on HSE06's path, and the other functionals on r²SCAN's. Each member has its own lowest route, so the partner atoms can differ, as well as what the series changes. A route has a start and an end. Each is this route's own local minimum, with the reactants or the products side by side, and their lowest form can lie well under it. Against 10 measured activation energies of H₂'s reaction with dangling bonds and of the H's loss, with zero-point terms, HSE06 was 0.35 eV off on average (16% of their size). That missed our marks, but beat predicting no change between like cases. The others' mean misses were: HISS 0.36 eV (17%), r²SCAN 0.39 eV (18%). At the Si and Ge of a channel, its barriers counted from H₂ in the gas were on average 0.33 eV too low (21%), and its energies to free an H atom 0.48 eV too high (18%). Some of the measured barriers count from H₂ dissolved in the oxide, which could move that first error by 0.1 eV (6%) either way. Those are all in Si, SiGe, SiC or SiO₂, and no other material's, passivant's or step's energy was checked."], "members": [{"member": "25%: a vacancy of O, with amorphous InGa₃Zn₂O₈", "note": "In HSE06 the path passes a well of at least 0.22 eV, so it is more than one step, and only one of its tops was climbed.", "HSE06": 1.81, "HISS": 1.99, "r²SCAN": 2.03}, {"member": "50%: a vacancy of O, with amorphous InGaZnO₄", "note": "In HSE06 and r²SCAN the program warned that an end may lie above its minimum, which would make the barrier from it too low. The two paths differ in whether O82–Al149 and O82–Al176 change, so some of the functionals' spread may come from that.", "HSE06": 2.11, "HISS": 2.3, "r²SCAN": 2.3}, {"member": "75%: a vacancy of O, with amorphous In₃GaZn₂O₈", "note": "In r²SCAN another route's end, with the products placed otherwise, lies 0.29 eV under this one's, so the barrier from there is that much higher.", "HSE06": 2.37, "HISS": 2.58, "r²SCAN": 2.56}], "agreement": {"margin": 0.05, "all methods": {"on_each_member's_sign": {"agree": 3, "disagree": 0}, "on_each_pair's_order": {"agree": 3, "disagree": 0}}, "HISS against HSE06": {"on_each_member's_sign": {"agree": 3, "disagree": 0}, "on_each_pair's_order": {"agree": 3, "disagree": 0}, "mean_difference": 0.193, "mean_absolute_difference_as_percent_of_the_mean_size": 9.2, "mean_absolute_difference_in_changes_between_members_as_percent_of_their_mean_size": 5.4}, "r²SCAN against HSE06": {"on_each_member's_sign": {"agree": 3, "disagree": 0}, "on_each_pair's_order": {"agree": 3, "disagree": 0}, "mean_difference": 0.2, "mean_absolute_difference_as_percent_of_the_mean_size": 9.5, "mean_absolute_difference_in_changes_between_members_as_percent_of_their_mean_size": 5.4}}}]}